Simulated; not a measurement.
{"formula": "VRhGe", "space_group": "P4/nmm", "property": "band gap", "method": {"name": "HSE06, without phonons or spin–orbit coupling", "program": "dft", "known_error": "In our tests HSE06 closed several narrow gaps, of up to 0.3 eV, and an optical one of 0.75 eV. A zero can also be false where the real crystal has a lower symmetry."}, "caution": "The crystal's structure or ground state is in some doubt; see the notes after the results.", "structure": {"origin_choice": 2, "cell": {"a": 3.585, "c": 6.613}, "sites": [["V", "2a", 0.75, 0.25, 0], ["Rh", "2c", 0.25, 0.25, 0.3441], ["Ge", "2c", 0.25, 0.25, 0.7105]], "relaxed_in": "r²SCAN", "starting_structure": "a calculated one from the Alexandria database"}, "values": {"band_gap_eV": 0.0}, "ground_state": {"method": "r²SCAN", "program": "dft", "energy_above_hull_meV_per_atom": 36, "band_gap_eV": 0.0, "magnetic_order": "antiferromagnetic"}, "notes_on_the_results": {"notes": ["The valence and conduction bands overlap, by at least 0.12 eV.", "The remaining notes are on the crystal's structure and ground state.", "The crystal lies 36 meV per atom above another structure of this formula, one built by analogy with a form of TaRhGe, in space group Pnma.", "Only some starts reach its moments, and DFT often gives such a metal moments that the real one lacks, so this one's may not be real."]}, "run_times": {"this_property": ["HSE06 single point with band energies (6 atoms, 216 k-points, bands at 11 k-points, spin-polarised): 48 s on 16 vCPUs (AMD EPYC).", "HSE06 single point (6 atoms, 216 k-points, spin-polarised): 25 s on 16 vCPUs (AMD EPYC).", "Together these used 19 vCPU-minutes."]}}